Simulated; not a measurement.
{"property": "capture of carriers at a defect's level", "host": "orthorhombic Si₂N₂O", "formula": "Si2N2O", "space_group": "Cmc2_1", "defect": "Zn on a site of Si", "symbol": "Zn_Si", "level": "(+1/0)", "series": ["Capture at the levels of Zn_Si in orthorhombic Si₂N₂O", "Capture at the (+1/0) level of Zn_Si in orthorhombic Si₂N₂O, alone and with a neighbouring defect", "Capture at the (+1/0) level of defects on a site of Si in orthorhombic Si₂N₂O", "Capture at the (+1/0) level of Zn on a cation's site, in several hosts"], "method": "Every value is calculated by DFT, and not measured, in our plane-wave PAW DFT code. Each is under its method's name: the screened hybrid HSE06; DD-r²SCAN, which is r²SCAN with a share of 1/ε∞ = 0.311 of unscreened exact exchange; the middle-range hybrid HISS; or plain r²SCAN, whose gap is too narrow. The cell has 160 sites, on r²SCAN's lattice, with one mean-value k-point and smooth cutoffs centred on 510 eV (HSE06 and HISS) and 540 eV (DD-r²SCAN and r²SCAN). Each charge's start came from a search of many sites, shapes and spins in r²SCAN and HSE06. HSE06 relaxed those starts. To find two states that a downhill path joins, one charge's structure is then given the other charge and relaxed. Each method relaxed both states at those spins, and followed each along the line through the minima, with closed shells kept unpolarised. Lower electronic states were searched for at both minima's structures, and not at the other points. The points take a looser SCF tolerance than the default, which moved a test's energy by under 0.2 meV. Where the carrier leaves its orbital on the defect, the difference of the two curves is extended as a straight line. Levels have Kumagai and Oba's correction (Phys. Rev. B 89, 195205), and count from that method's own band edges. The ions beyond the cell are added, as a second vibration that a point charge displaces, to the relaxation energies, Huang–Rhys factors, light, barriers and cross-sections. Cross-sections follow Alkauskas, Yan and Van de Walle (Phys. Rev. B 90, 075202), on each method's anharmonic curves. All take HSE06's electron–phonon coupling with the bands within 26 meV of the edge, uncorrected for the cell's charge, and a point charge's Sommerfeld factor at HSE06's harmonic mean mass. That analysis is by our own code. There is no spin–orbit coupling, dispersion term, vibrational entropy or narrowing of the gap by vibrations.", "lab_check": {"result": "This kind missed most of the marks that were set before it was compared with measurements. Only its levels passed. The figures are HSE06's, mostly for Si, Ge and GaN, and no gate oxide or silicon nitride was checked.", "levels": "Passed in HSE06 and DD-r²SCAN, and missed in the other two. 55 of 57 were found, and missed by 0.13 eV on average (10% of the gap), and by up to 0.67. DD-r²SCAN's missed by 0.13, HISS's by 0.18 and r²SCAN's by 0.28. Differences within a host missed by 0.14 eV, which is 90% of their mean size, though those over 0.2 eV had the right sign in 93% of pairs. The only three in oxides (Ga₂O₃ and ZnO) were all about 0.4 eV too shallow (34 to 71% of their depth). HSE06's gaps of GaN and AlN are 8% too narrow, and the other hybrids' 5 to 16% too wide. Oxides' gaps may be further off.", "relaxation_energies": "Missed. 20 were too large by 0.17 eV on average (53% of the measured mean), as an offset and not a factor, and the other hybrids' were larger still. In GaN about 0.07 eV of that comes from how the measured ones are defined. Changes within a host were good to 28%, and those over 0.1 eV had the right sign in 96% of pairs. Ten phonon energies were 37% too low, largely as they leave out the ions beyond the cell.", "light": "Missed. All 16 energies were too low, by 0.45 eV on average (17%; DD-r²SCAN's missed by 12% and HISS's by 11%) and by up to 1.3 in ZnO, though changes over 0.2 eV within a host all had the right sign. Ten widths in GaN were within 11% on average, but their order was unreliable.", "cross_sections": "Missed badly. 30 of 44 got a value. The 16 that release under three times their relaxation energy were off by a median factor of 10, and by up to 10⁵. The other 14 were off by a median factor of about 6,000, and by up to 10¹⁰ or more, nearly all too low, as were all 7 at attractive centres.", "barriers": "Missed. The cross-sections' own had a value for only 11, which missed by 0.02 eV on average, or as much as their size. Of the 16 classical barriers on the curves, 8 were under 0.1 eV, and the rest were 0.12 to 2.3 eV. So a high barrier or a small cross-section here doesn't show that the real capture is slow."}, "known_error": "A random sample, of 69 levels of 25 defects, was repeated in HSE06 in a cell about twice as large, at one k-point. In gaps over 2 eV the levels moved by 0.3% of the gap on average, the relaxation energies by 1.5% of their mean and the barriers by 5% of theirs. In narrower gaps those were 1.3%, 7% and 27%, the last mostly in a few cases. Cross-sections typically moved under twofold, but at worst by over 10⁵ (in Ge). By the later, fuller set of those repeats, about one in nine distances between the minima, and one in seven Huang–Rhys factors, moved by 10% or more. Searching 26 crossings in all coordinates changed their barriers by about 20% of their mean, and lowered 5 by over 0.1 eV. In a small cell, VASP's HSE06 repeated 172 sums of the two relaxation energies to 0.3% of their mean in the wider gaps, and to 0.5% in the narrower. In one more it ended in another electronic state, and was 55% higher. A barrier that rests on an extended curve is rough. Searching 47 defects again, with three times the random moves, found a state that was over 0.1 eV lower at 5 of their 154 stable charges (3%), all in oxides.", "definitions": "Q is the mass-weighted distance along the straight line from the higher charge's minimum (x = 0) to the lower's (x = 1). A charge's relaxation energy is its energy at the other's structure above its own minimum. Its phonon energy is from the cell's curvature along Q about that minimum, and its Huang–Rhys factor counts the phonons in its relaxation. A barrier on the curves is the least classical energy at which the two states meet, with the carrier at its band's edge. Tunnelling or a crossing off the line can make a real activation energy far lower, and a repulsive centre's field adds to it. Marcus's is (released − λ)²/4λ, for the mean relaxation energy λ, where the two are within twofold. A capture is inverted if it releases more than the final charge's relaxation energy. Light's energies are vertical ones, between the level and that band's edge. They're given where they lie in the gap and both charges keep the carrier on the defect, and don't show that it glows. A width is at half height, for a Gaussian. It takes one vibration along the line for all those in the cell, and so is narrower than they would give wherever soft and stiff ones both take part. A cross-section is for direct capture by many phonons alone, into one final structure, and is the coefficient over √(3kT/m), with the density-of-states mass. It leaves out capture through excited or hydrogen-like states, other vibrations, Auger capture and light, so a real one can be far larger. The carrier is taken to be in its band, though many oxides trap holes by themselves. A host's atom between the sites, with an empty site beside it, has sometimes just swung aside by about 1 Å, with its bonds whole. A small v is a vacancy.", "notes_with_values_in_HSE06_unless_they_name_another_method": ["Some of these results are doubtful; see the notes after them."], "band_gap_eV": {"HSE06": 6.6, "DD-r²SCAN": 8.05, "HISS": 7.43, "r²SCAN": 5.63}, "level_above_valence_band_eV": {"HSE06": 0.55, "DD-r²SCAN": 1.44, "HISS": 1.02, "r²SCAN": 0.03}, "distance_between_the_minima_u½Å": {"HSE06": 1.22, "DD-r²SCAN": 1.3, "HISS": 1.31, "r²SCAN": 1.05}, "longest_move_of_an_atom_Å": {"HSE06": 0.13, "DD-r²SCAN": 0.12, "HISS": 0.12, "r²SCAN": 0.1}, "part_of_each_relaxation_energy_from_ions_beyond_the_cell_eV": 0.24, "states": [{"charge": 1, "net_spin_μB": 3, "structure_in_HSE06": "One Zn lies on a 4-fold site of Si, with 1 O at 1.81 Å and 3 N at 1.92 to 1.97 Å.", "relaxation_is_a_rough_one_from_an_extended_curve_in": "r²SCAN", "relaxation_energy_eV": {"HSE06": 0.77, "DD-r²SCAN": 0.99, "HISS": 1.01, "r²SCAN": 0.49}, "phonon_energy_meV": {"HSE06": 57, "DD-r²SCAN": 60, "HISS": 60, "r²SCAN": 45}, "Huang_Rhys_factor": {"HSE06": 11.0, "DD-r²SCAN": 14.0, "HISS": 15.0, "r²SCAN": 7.3}}, {"charge": 0, "net_spin_μB": 2, "structure_in_HSE06": "One Zn lies on a 4-fold site of Si, with 1 O at 1.83 Å and 3 N at 1.91 to 2.00 Å.", "relaxation_energy_eV": {"HSE06": 0.8, "DD-r²SCAN": 1.06, "HISS": 1.08, "r²SCAN": 0.55}, "phonon_energy_meV": {"HSE06": 64, "DD-r²SCAN": 67, "HISS": 68, "r²SCAN": 52}, "Huang_Rhys_factor": {"HSE06": 11.0, "DD-r²SCAN": 14.0, "HISS": 14.0, "r²SCAN": 7.7}}], "electron_capture": {"reaction": "Zn_Si(+1) + e⁻ → Zn_Si(0)", "centre": "attractive", "energy_released_eV": {"HSE06": 6.04, "DD-r²SCAN": 6.61, "HISS": 6.41, "r²SCAN": 5.6}, "barrier_rests_on_an_extended_curve_in": "HSE06, DD-r²SCAN, HISS and r²SCAN", "barrier_on_the_curves_eV": {"HSE06": "over 2.5", "DD-r²SCAN": "over 2.5", "HISS": "over 2.5", "r²SCAN": "over 2.5"}, "Marcus's_barrier_eV": {"HSE06": "over 2.5", "DD-r²SCAN": "over 2.5", "HISS": "over 2.5", "r²SCAN": "over 2.5"}, "emitted_light_eV": {"HSE06": 5.24, "DD-r²SCAN": 5.55, "HISS": 5.33, "r²SCAN": 5.05}, "its_width_at_0_K_eV": {"HSE06": 0.51, "DD-r²SCAN": 0.65, "HISS": 0.67, "r²SCAN": 0.49}, "absorbed_light_that_frees_the_carrier_eV": {"DD-r²SCAN": 7.6, "HISS": 7.42}, "doubts_on_the_cross_section": "In HSE06 the capture releases over three times its relaxation energy, where one vibration gives far too little, and other routes usually take over. An attractive centre often captures much faster through its hydrogen-like states.", "direct_multiphonon_cross_section_at_300_K_cm²": {"HSE06": "under 1e-24", "DD-r²SCAN": "under 1e-24", "HISS": "under 1e-24", "r²SCAN": "under 1e-24"}, "in_HSE06": {"coupling_eV_per_u½Å": 0.024, "coupling_taken_at": "Zn_Si(0)", "Sommerfeld_factor_at_300_K": 18.0}}, "hole_capture": {"reaction": "Zn_Si(0) + h⁺ → Zn_Si(+1)", "centre": "neutral", "energy_released_eV": {"HSE06": 0.55, "DD-r²SCAN": 1.44, "HISS": 1.02, "r²SCAN": 0.03}, "barrier_rests_on_an_extended_curve_in": "DD-r²SCAN and r²SCAN", "barrier_on_the_curves_eV": {"HSE06": 0.02, "DD-r²SCAN": 0.06, "HISS": 0.0}, "Marcus's_barrier_eV": {"HSE06": 0.02, "DD-r²SCAN": 0.04, "HISS": 0.0, "r²SCAN": 0.12}, "emitted_light_eV": {"DD-r²SCAN": 0.45}, "absorbed_light_that_frees_the_carrier_eV": {"HSE06": 1.36, "DD-r²SCAN": 2.5, "HISS": 2.1, "r²SCAN": 0.58}, "doubts_on_the_cross_section": "A value over 1.8e-14 cm² passes what s-wave scattering allows at 300 K, so it only shows that the capture is very fast.", "direct_multiphonon_cross_section_at_300_K_cm²": {"HSE06": 2.1e-14, "DD-r²SCAN": 1.2e-14, "HISS": 3.2e-14, "r²SCAN": 5.8e-16}, "its_range_among_the_hybrids_in_decades": 0.4, "in_HSE06": {"coupling_eV_per_u½Å": 0.074, "coupling_taken_at": "Zn_Si(+1)", "Sommerfeld_factor_at_300_K": 1.0, "coefficient_at_300_K_cm³_per_s": 1.6e-07, "cross_section_cm²": {"150 K": 3e-14, "450 K": 1.6e-14}, "its_activation_energy_near_300_K_eV": -0.02}}, "agreement_between_methods": {"the_level_lies": {"in the gap's lower half": "HSE06, DD-r²SCAN, HISS and r²SCAN"}, "the_lower_barrier_on_the_curves_is": {"the hole's": "HSE06, DD-r²SCAN, HISS and r²SCAN"}, "the_electron's_capture_is": {"inverted": "HSE06, DD-r²SCAN, HISS and r²SCAN"}, "the_hole's_capture_is": {"not inverted": "HSE06 and r²SCAN", "inverted": "DD-r²SCAN and HISS"}, "range_of_λ_among_the_hybrids_as_percent_of_its_mean": 28}, "atoms_in_HSE06": {"orbital_that_takes_the_carrier": "By Löwdin's projections at x = 0.5 and one k-point, which can make like atoms differ, it has 62% on N3 (mostly p) and 6% on N6 (mostly p), and 4% on the half of the atoms that is furthest from the defect.", "bonds_and_near_distances_that_change_most_Å_from_+1_to_0": ["Si1–N3 1.745 → 1.658", "Si2–N3 1.742 → 1.657", "N3–Zn1 1.970 → 1.910", "Si1–N4 1.722 → 1.756", "Si2–N5 1.717 → 1.749", "Si2–N6 1.706 → 1.736"], "columns": "atom | place at x = 0, in Å from the defect's middle | move to x = 1, in Å | moments at x = 0 and 1, in μB | Bader charges likewise", "nearest_atoms": ["Zn1 | 0.00 0.00 0.00 | 0.00 -0.06 0.02 | 0.11 0.08 | 1.28 1.27", "O1 | -1.65 0.56 0.46 | 0.00 0.04 -0.02 | 0.05 0.04 | -1.50 -1.52", "N1 | 0.61 -0.24 -1.81 | -0.02 0.01 0.00 | 0.68 0.66 | -1.63 -1.66", "N2 | 1.20 1.30 0.86 | -0.01 0.01 -0.01 | 0.73 0.71 | -1.61 -1.62", "N3 | 0.59 -1.68 0.84 | -0.07 -0.02 -0.01 | 0.70 0.03 | -1.63 -2.22", "Si1 | 0.17 -1.74 2.54 | -0.01 0.00 -0.09 | 0.04 0.00 | 3.24 3.24", "Si2 | 1.51 -2.90 0.00 | -0.06 0.06 0.05 | 0.04 0.00 | 3.23 3.24", "N4 | 0.56 -0.21 3.23 | -0.01 0.00 0.00 | 0.02 0.01 | -2.38 -2.38", "N5 | 1.07 -2.97 -1.66 | 0.01 0.01 0.00 | 0.04 0.04 | -2.36 -2.37", "O2 | -1.41 -2.02 2.65 | -0.01 0.03 0.12 | 0.03 0.00 | -1.68 -1.69", "N6 | 1.09 -4.36 0.78 | 0.05 -0.03 -0.01 | 0.04 0.00 | -2.36 -2.39"]}, "curves_in_HSE06": {"columns": "x | Q in u½Å | the cell's energy in eV above its own minimum, of Zn_Si(+1) | of Zn_Si(0). Brackets mark a point that the curve leaves out, as one charge's electrons are changing their state there or before it, and a dash one that wasn't obtained.", "points": ["-2.20 | -2.68 | 2.576 | –", "-1.59 | -1.94 | 1.389 | –", "-1.03 | -1.25 | 0.594 | (1.580)", "-0.50 | -0.60 | 0.140 | 0.954", "0.00 | 0.00 | 0.000 | 0.563", "0.25 | 0.30 | 0.036 | 0.359", "0.50 | 0.61 | 0.141 | 0.170", "0.75 | 0.91 | 0.309 | 0.044", "1.00 | 1.22 | 0.524 | 0.000", "1.45 | 1.76 | (0.914) | 0.153", "1.88 | 2.29 | – | 0.613", "2.31 | 2.82 | – | 1.412", "2.76 | 3.36 | – | 2.611"]}, "host_crystal": {"primitive_cell_Å": ["0.0000 0.0000 4.8559", "4.4423 2.7505 0.0000", "-4.4423 2.7505 0.0000"], "supercell_matrix": [[-2, 2, 1], [-2, -2, -1], [0, -2, 1]], "nearest_image_Å": 13.5, "means_over_directions_in_r²SCAN": {"optical_permittivity": 3.21, "static_permittivity": 5.98, "mean_longitudinal_optical_phonon_meV": 130}, "masses_of_one_band_and_valley_in_HSE06": {"electron": {"density_of_states": 0.46, "harmonic_mean": 0.46}, "hole": {"density_of_states": 2.3, "harmonic_mean": 2.3}}}, "notes_on_the_results": {"notes_with_values_in_HSE06_unless_they_name_another_method": ["In the search for starts Zn_Si(+1) had another spin within 0.1 eV, so its spin is undecided.", "This Zn_Si(0) lies 0.02 eV above the lowest that was found at that charge. The level between the two charges' lowest states is at 0.53 eV from the valence band's edge.", "In HSE06 the carrier moves to other atoms on the way to the conduction band, and the curves follow it. Its first orbital might give a lower barrier."]}, "run_times": ["HSE06 relaxation and search for lower electronic states in our DFT code, 3 runs (160 atoms): 23 to 41 s each on one H100.", "HSE06 in our DFT code: both charges' relaxations, the points of both curves, and the searches for lower electronic states (160 atoms): 171 s on one H100.", "HSE06 relaxation of the perfect supercell, and band edges in the primitive cell, in our DFT code (160 atoms): 15 s on one H200.", "HSE06 electron–phonon couplings with the band edges in our DFT code (160 atoms): 154 s on one H100.", "DD-r²SCAN in our DFT code: both charges' relaxations, the points of both curves, and the searches for lower electronic states (160 atoms): 250 s on one H100.", "DD-r²SCAN relaxation of the perfect supercell, and band edges in the primitive cell, in our DFT code (160 atoms): 26 s on one H200.", "HISS in our DFT code: both charges' relaxations, the points of both curves, and the searches for lower electronic states (160 atoms): 216 s on one H100.", "HISS relaxation of the perfect supercell, and band edges in the primitive cell, in our DFT code (160 atoms): 36 s on one H200.", "r²SCAN in our DFT code: both charges' relaxations, the points of both curves, and the searches for lower electronic states (160 atoms): 3,255 s on 32 vCPUs (Intel Xeon).", "r²SCAN relaxation of the perfect supercell, and band edges in the primitive cell, in our DFT code (160 atoms): 18 s on 32 vCPUs (AMD EPYC)."]}